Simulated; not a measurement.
{"formula": "Ca3Mg2Pt3In", "space_group": "Amm2", "property": "relaxed structure and formation energy", "method": {"name": "r²SCAN", "program": "our DFT code", "known_error": "On alloys and other crystals with few anions or none in our tests, it missed measured formation enthalpies by 0.05 eV per atom and volumes by 1.5% on average. Its competing phases and elements may have used any of our builds. Put on one zero, their energies agreed within 0.13 meV per atom in nine of ten, but about one magnetic run in fifty ended in another state."}, "notes": ["A learned potential took the relaxation's first steps, and DFT finished it. No distortion of lower symmetry was looked for, except any that an order of spins or orbitals brings, so the crystal may be unstable against one.", "The values with spin–orbit coupling rest on a further run, with no atom moved. All the others leave it out. In our tests on six compounds, our DFT code and VASP differed by 0.01 eV per atom on average in the coupling's effect on the formation energy.", "The hull is built from a list of measured and predicted phases of these elements, in the same method. Most of those were relaxed by a learned potential and then loosely by DFT, which in a few left the potential's cell as it was.", "In our tests the cohesive energies of 22 transition metals missed by 0.4 eV per atom on average, and a compound carries its elements' errors in proportion.", "The states at the Fermi level are averaged over about 0.1 eV.", "A label such as Ca1 counts that element's sites, in the structure's order.", "Our list of phases has no other structure of this formula, so none was compared."], "structure": {"cell": {"a": 4.238, "b": 12.652, "c": 7.329}, "sites": [["Ca", "2a", 0, 0, 0], ["Ca", "4d", 0, 0.2058, 0.3788], ["Mg", "4e", 0.5, 0.1224, 0.7097], ["Pt", "2a", 0, 0, 0.5886], ["Pt", "4e", 0.5, 0.1687, 0.0844], ["In", "2b", 0.5, 0, 0.3376]], "relaxed_in": "r²SCAN", "before_relaxation": {"source": "a calculated one, made by putting other elements into a structure from the Materials Project or the Crystallography Open Database and relaxing it with the learned potential PET-OMat", "space_group": "Amm2", "cell": {"a": 4.255, "b": 12.819, "c": 7.366}, "sites": [["Ca", "2a", 0, 0, 0], ["Ca", "4d", 0, 0.2052, 0.3795], ["Mg", "4e", 0.5, 0.123, 0.7112], ["Pt", "2a", 0, 0, 0.5911], ["Pt", "4e", 0.5, 0.1688, 0.0844], ["In", "2b", 0.5, 0, 0.3376]]}}, "values": {"formation_energy_eV_per_atom": -0.884, "energy_above_hull_meV_per_atom": 11, "cohesive_energy_eV_per_atom": 4.12, "band_gap_eV": 0.0, "states_at_fermi_level_per_eV_per_atom": 0.39, "unenhanced_sommerfeld_coefficient_mJ_per_K2_per_mol_of_atoms": 0.93, "density_g_per_cm3": 7.34, "volume_Å3_per_atom": 21.83, "magnetic_order": "none", "formation_energy_with_spin_orbit_eV_per_atom": -0.852, "band_gap_with_spin_orbit_eV": 0.0, "states_at_fermi_level_with_spin_orbit_per_eV_per_atom": 0.41, "dimensions_of_bonding": 3, "is_polar": true, "nearest_neighbours_Å": {"Mg–Pt": 2.77, "Pt–In": 2.81, "Ca–Pt": 3.01}, "neighbours": {"Ca1": "5 Pt (1 at 3.01 and 4 at 3.07 Å), 2 In at 3.26 Å and 4 Mg at 3.38 Å", "Ca2": "5 Pt (1 at 3.02, 2 at 3.05 and 2 at 3.06 Å), 4 Mg (2 at 3.28 and 2 at 3.39 Å) and 2 In at 3.37 Å", "Mg": "4 Pt (2 at 2.77, 1 at 2.80 and 1 at 2.81 Å), 1 Mg at 3.10 Å, 1 In at 3.14 Å and 6 Ca (2 at 3.28, 2 at 3.38 and 2 at 3.39 Å)", "Pt1": "4 Mg at 2.77 Å, 2 In at 2.81 Å and 3 Ca (1 at 3.01 and 2 at 3.02 Å)", "Pt2": "2 Mg at 2.80 and 2.81 Å, 1 In at 2.83 Å and 6 Ca (2 at 3.05, 2 at 3.06 and 2 at 3.07 Å)", "In": "4 Pt (2 at 2.81 and 2 at 2.83 Å), 2 Mg at 3.14 Å and 6 Ca (2 at 3.26 and 4 at 3.37 Å)"}, "shortest_distances_of_other_pairs_Å": {"Ca–Ca": 3.81}, "lowest_mixture_of_other_formulas": [{"formula": "CaMgPt", "space_group": "Pnma", "share_of_atoms": 0.667, "formation_energy_eV_per_atom": -0.872, "structure_is_by_analogy": true}, {"formula": "CaPtIn", "space_group": "Pnma", "share_of_atoms": 0.333, "formation_energy_eV_per_atom": -0.944, "structure_is_from": "the Materials Project"}], "energy_above_that_mixture_meV_per_atom": 11}, "notes_on_the_results": {"notes": ["The formation energy is relative to fcc Ca, hcp Mg, fcc Pt and tetragonal In.", "No lower state came from starting with parallel spins."]}, "run_times": {"relaxation_and_ground_state": ["The learned potential PET-MAD, first guess at the structure, which DFT may not use (9 atoms): 13 s on 4 vCPUs (Intel Xeon).", "Our DFT code, r²SCAN single point, 5 runs (9 atoms): from 15 s (180 k-points, light settings) to 33 s (448 k-points) on 4 vCPUs (AMD EPYC), summing to 2.0 min.", "Our DFT code, r²SCAN relaxation (9 atoms, 180 k-points, 5 steps): 11 s on 16 vCPUs (AMD EPYC).", "Our DFT code, r²SCAN single point with band energies (9 atoms, 224 k-points, bands at 196 k-points): 17 s on 16 vCPUs (AMD EPYC).", "Our DFT code, r²SCAN single point with density of states (9 atoms, 96 k-points, 768-point k-mesh for the density of states): 10 s on 16 vCPUs (AMD EPYC).", "Our DFT code, r²SCAN+SOC single point with density of states (9 atoms, 96 k-points, 768-point k-mesh for the density of states): 38 s on 16 vCPUs (AMD EPYC).", "Together these used 29 vCPU-minutes."]}}